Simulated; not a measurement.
{"formula": "La2AuZn2", "space_group": "C2/m", "property": "optical response and colour of a metal", "method": {"name": "r²SCAN", "program": "dft", "known_error": "In our tests on 21 metals, its reflectance near 633 nm missed the measured one by 4 percentage points in the median, but by 19 to 28 in copper, TiN and AuAl₂, and in an earlier test by 38 in VN."}, "notes": ["The spectrum is that of independent particles, without local fields or spin–orbit coupling. The free electrons' damping isn't calculated, but taken as 0.1 eV. The transitions between bands are smeared by 0.1 eV, and their lifetimes, which would smooth peaks and dips, are left out.", "A reflectance is a flat surface's at normal incidence, and the colour is that of its mirror reflection in daylight. They and ε are means over polarisations. The film is free-standing and has that mean ε, and the sunlight is AM1.5G. The sphere is far smaller than the wavelength, and a value for a range is a mean over photon energy.", "r²SCAN puts the filled d bands of Au too high, so any transitions from them begin too low, in a true metal by some tenths of an eV. r²SCAN misplaces the f levels of La, so the transitions from or to them are unreliable.", "The lowest plasmon is taken as the first energy at which ε₁ rises through zero with an ε₂ under 2, or under 5 if that zero is sharp. The strongest peak of energy loss can lie far higher. Over 8 eV ε₁ often grazes zero, so the plasmon can be many eV wide, and another zero could have counted. Its energy hasn't been tested against measurement."], "values": {"unscreened_plasma_energy_of_free_electrons_eV": 2.53, "least_unscreened_plasma_energy_over_polarisations_eV": 2.19, "polarisation_of_plasmon_and_onset": "in the direction in which the crystal conducts best", "lowest_plasmon_eV": 12.15, "interband_onset_eV": null, "reflectance_percent": {"450 nm": 53, "550 nm": 60, "633 nm": 63, "650 nm": 64}, "permittivity_at_633_nm": {"ε1": -8.8, "ε2": 16}, "interband_ε2": {"0.5 eV": 98, "0.75 eV": 61, "1 eV": 43, "1.25 eV": 33, "1.5 eV": 24, "2 eV": 15, "3 eV": 7.3, "5 eV": 6.3}, "plasmonic_quality_−ε1/ε2_at_633_nm": 0.56, "colour_CIELAB": {"L*": 82, "a*": -1, "b*": 7, "C*": 7}, "sunlight_absorbed_by_an_opaque_piece_percent": 36, "daylight_through_a_10_nm_film_percent": 31, "width_of_hyperbolic_range_eV": 0.0, "absorption_of_a_small_sphere_in_water_um2_per_um3": {"400 to 700 nm": 25, "700 to 1350 nm": 4.9}, "mean_interband_ε2_from_800_to_2500_nm": 47}, "structure": {"cell": {"a": 10.517, "b": 4.68, "c": 11.183, "beta": 115.64}, "sites": [["La", "4i", 0.033, 0, 0.3431], ["La", "4i", 0.2035, 0, 0.1125], ["Au", "4i", 0.265, 0, 0.6631], ["Zn", "4i", 0.3645, 0, 0.4351], ["Zn", "4i", 0.4952, 0, 0.11]], "relaxed_in": "r²SCAN", "starting_structure": "a calculated one from the Alexandria database"}, "ground_state": {"method": "r²SCAN", "program": "dft", "energy_above_hull_meV_per_atom": 58, "magnetic_order": "none"}, "notes_on_the_results": {"notes": ["The free electrons' plasma energy is 2.53 eV (2.7 along b, 2.6 along a and 2.2 perpendicular to the ab plane). The plasmon is given for light polarised in the direction in which the crystal conducts best. That polarisation's ε₁ first rises through zero at 3.40 eV, but with an ε₂ of 6.2 that is too damped to count as a plasmon. The lowest zero that is sharp, or has little loss, is the plasmon at 12.15 eV.", "For light polarised in the direction in which the crystal conducts best, the ε₂ of the transitions between bands is already over 1 at 0.3 eV, the lowest energy that is looked at, so no onset is given. A clear window, in which it stays under 1 just above the plasmon, is looked for only where the plasmon lies under 5 eV.", "At 633 nm, by axis, ε is −13 + 17i at 4° from a, −8.0 + 15i along b and −5.8 + 16i nearly perpendicular to the ab plane. Depending on the polarisation, the reflectance runs from 58 to 69%, a contrast of 10 points by the unrounded values.", "The absorption of a small sphere of it in water has no strong, clear peak between 0.5 and 5 eV, but rises to 72 μm² per μm³ by 5 eV. The sphere's plasmon needs ε₁ near −3.5 and a small ε₂.", "From 3.40 eV to 5.12 eV, ε₁ is negative for one polarisation and positive for another. But to count as hyperbolic it has to be larger in size than ε₂ in both, and no such range is 0.05 eV wide. Within that stretch it comes nearest at 4.76 eV, where ε is −1.2 + 6.7i at 23° from c and 1.1 + 6.6i along b."]}, "run_times": {"this_property": ["r²SCAN single point with independent-particle optics (10 atoms, 288 k-points, 144-point k-mesh for the optics, 183 bands, k·p interpolation between the k-points): 52 s on 16 vCPUs (AMD EPYC)."]}}